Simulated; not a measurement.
{"formula": "InAlP2", "space_group": "P-4m2", "property": "a dopant's or impurity's charge states, levels and formation energy", "of": {"defect": "Se on P's site"}, "series": ["Guests on P's site in InAlP2 (P-4m2)", "Se on P's site in different crystals"], "results": {"r²SCAN": {"method": {"name": "r²SCAN supercell at one k-point, searched from several starting structures in PBEsol, corrected for its size, and set against HSE06's band edges, with the energies of the states that are stable or nearly so from a larger supercell of 96 atoms", "program": "VASP 6.6.1 for the supercells and the alignment of the band edges, and our DFT code for the host's permittivities, gap in HSE06 and competing phases, with our own scripts for the search, the relaxations and the size correction", "known_error": "As it's run here, 16 levels of single donors were 0.12 eV from measured ones on average, or 39% of their mean depth. It gave no value for 4 more, which may be the harder ones. The tests of the method as it's run here weren't blind: the calculation, and our rules for which values count, were refined after results on those cases had been seen, though nothing was fitted to them. With earlier builds and no larger supercell, a blind test missed our pass mark on 20 donors, whose depths were 0.15 eV from measured ones on average (75% of the mean depth). Formation energies were checked only for 8 interstitial 3d metals in Si, and were 0.43 eV (16%) from measured ones on average, and mostly too low.", "formation_energies": "They are VASP's, all shifted by under 0.01 eV, which is our DFT code's difference from it on single points at a charge of +1, each with its own elements. That is because VASP's PAW files here are lighter."}, "values": {"host_band_gap_in_HSE06_eV": 2.27, "stable_charges": [1, 0], "further_charges_may_be_stable": true, "transition_levels": [{"charges": "+1/0", "rests_on": "a hydrogen-like model with r²SCAN's band mass", "above_valence_band_eV": 2.22, "below_conduction_band_eV": 0.05, "kind": "shallow donor"}], "formation_energy_with_fermi_level_at_valence_band_top_eV": {"+1": -0.81, "0": 1.4}, "formation_energy_with_fermi_level_in_mid_gap_eV": 0.32, "growth_for_these_energies": {"favours_the_defect": "most", "chemical_potentials_from_elements_at_0_K_eV": {"Se": -0.83, "P": -0.22}, "in_equilibrium_with": ["the phases into which the crystal would decompose, in its place", "solid InP from the Materials Project", "solid InSe from the Materials Project"]}}, "bader_charges": {"method": "Bader's partition of r²SCAN's density in our DFT code, on VASP's structures and spins, in units of e. They are usually much smaller than formal charges.", "by_the_cell's_charge": {"+1": {"guest": -1.24, "atom_that_it_replaces": -1.59, "nearest_neighbours": [{"element": "In", "count": 2, "mean_charge": 1.0, "in_the_perfect_crystal": 0.97}, {"element": "Al", "count": 2, "mean_charge": 2.2, "in_the_perfect_crystal": 2.2}]}}}, "second_code": {"method": "Our DFT code repeated the stable states in r²SCAN as single points on VASP's structures and spins, with its own PAW files and its own energies of the elements. It then searched each for a lower electronic state, with the spin free and the atoms held. The structures, the band edges, any change in a larger supercell and any hydrogen-like estimate are taken from the first calculation, so those aren't checked.", "formation_energy_from_the_elements_in_mid_gap": {"VASP_eV": -0.29, "dft_eV": -0.29, "difference_as_percent": 1.4}, "search_by_charge": {"+1": "It found no state more than 0.05 eV lower."}}}, "HSE06": {"method": {"name": "HSE06 supercell at one k-point, with the atoms relaxed from where r²SCAN left them after a search in PBEsol, and corrected for its size, with r²SCAN's changes of energy in a larger supercell of 96 atoms", "program": "Our DFT code, after the semilocal runs in VASP 6.6.1, with our own scripts for the search, the relaxations and the size correction", "known_error": "As it's run here, 19 levels of single donors were 0.10 eV from measured ones on average, or 32% of their mean depth. It gave no value for 1 more, which may be the harder ones. The tests of the method as it's run here weren't blind: the calculation, and our rules for which values count, were refined after results on those cases had been seen, though nothing was fitted to them. With an earlier build of VASP, no larger supercell and the atoms held, a blind test missed our pass mark on 20 donors, whose depths were 0.13 eV from measured ones on average (59% of the mean depth)."}, "values": {"host_band_gap_eV": 2.27, "stable_charges": [1, 0], "further_charges_may_be_stable": true, "transition_levels": [{"charges": "+1/0", "rests_on": "a hydrogen-like model with r²SCAN's band mass", "above_valence_band_eV": 2.22, "below_conduction_band_eV": 0.05, "kind": "shallow donor"}]}}, "DD-RSH-CAM": {"method": {"name": "DD-RSH-CAM supercell at one k-point, with the atoms relaxed from where r²SCAN left them after a search in PBEsol, and corrected for its size, with r²SCAN's changes of energy in a larger supercell of 96 atoms", "program": "Our DFT code, after the semilocal runs in VASP 6.6.1, with our own scripts for the search, the relaxations and the size correction", "known_error": "As it's run here, 20 levels of single donors were 0.15 eV from measured ones on average, or 50% of their mean depth, and mostly too deep. The tests of the method as it's run here weren't blind: the calculation, and our rules for which values count, were refined after results on those cases had been seen, though nothing was fitted to them. With an earlier build of VASP, no larger supercell and the atoms held, a blind test missed our pass mark on 17 donors, whose depths were 0.19 eV from measured ones on average (79% of the mean depth)."}, "values": {"host_band_gap_eV": 2.38, "stable_charges": [1, 0], "further_charges_may_be_stable": true, "transition_levels": [{"charges": "+1/0", "rests_on": "a hydrogen-like model with r²SCAN's band mass", "above_valence_band_eV": 2.33, "below_conduction_band_eV": 0.05, "kind": "shallow donor"}]}}}, "agreement": "The functionals r²SCAN, HSE06 and DD-RSH-CAM agree that this defect can turn positive (a donor level), and that it is stable at a charge of +1 and 0. A level counts here however deep it is, and needn't dope the crystal. Further charges may be stable in each. The one level that can be compared is (+1/0): r²SCAN, HSE06 and DD-RSH-CAM make it shallow by the same hydrogen-like model, and differ by under 1% of the gap. These results aren't independent: the hybrids start from r²SCAN's structures and spins, or from each other's, and try no other charge, and r²SCAN takes HSE06's band edges.", "formation_energy_from_the_elements_in_mid_gap": {"about": "The guest comes from its element at 0 K, and any atom that it replaces returns to its own, so no compound limits their chemical potentials. The Fermi level is in the middle of HSE06's gap, and each method has its own lowest charge there. The elements have r²SCAN's structures and magnetic orders in each method, but for weak moments and moves worth under 0.05 eV, and any change that r²SCAN found in a larger supercell is added in each. Unless it's noted otherwise, the r²SCAN and rev-vdW-DF2 values are VASP's, shifted by our DFT code's difference from it on single points in r²SCAN. The HSE06 value comes from the same code and supercells as its levels, with no dispersion forces. The rev-vdW-DF2 value comes from single points in VASP on r²SCAN's structures and spins, at each charge within 0.5 eV of the lowest in r²SCAN. HSE06's and rev-vdW-DF2's formation energies haven't been checked against measurements.", "r²SCAN": {"program": "VASP, shifted towards our DFT code", "charge": 1, "energy_eV": -0.29}, "HSE06": {"program": "our DFT code", "charge": 1, "energy_eV": -0.29, "by_charge_with_fermi_level_at_valence_band_top_eV": {"+1": -1.43}}, "rev-vdW-DF2": {"program": "VASP, shifted towards our DFT code", "charge": 1, "energy_eV": -0.16}, "agreement": {"on_the_sign": "they agree", "spread_eV": 0.13, "spread_as_percent_of_the_mean_size": 53}}, "explaining_quantities": {"about": "These are for the first supercell, and the charges that came out stable, except those whose energy is only an estimate. Each functional relaxes from the last one's structure, and stops once it's predicted to gain under 8 meV more (16 in r²SCAN, after its first step), so distances may be a few hundredths of an Å off its own minimum, or still the last one's. One k-point can split bonds that should be equal, by as much as 6% for a soft centre in a narrow gap, and so a splitting of that size doesn't show a real distortion. A guest's move off its site may be false too. Orbitals are Kohn–Sham ones at the supercell's one k-point, which misses the band edges, and count from that functional's own valence-band top with no correction for the cell's charge, so they aren't transition levels. The nearest atoms needn't all be bonded.", "host_band_edges_on_r²SCAN's_structure_with_the_mean_potentials_aligned": {"r²SCAN": {"valence_band_top_eV": 0.0, "conduction_band_bottom_eV": 1.92}, "HSE06": {"valence_band_top_eV": -0.27, "conduction_band_bottom_eV": 2.0}}, "host_static_permittivity_in_r²SCAN_principal_values": [10.9, 10.9, 11.0], "r²SCAN": {"moments_and_shares": "within VASP's atomic spheres", "nearest_atoms_of_the_replaced_atom_Å": {"Al": [2.39, 2.39], "In": [2.54, 2.54]}, "by_charge": {"+1": {"no_atom_moved_in_this_functional": true, "nearest_atoms_Å": {"Al": [2.52, 2.53], "In": [2.7, 2.7]}, "guest_off_its_site_Å": 0.02, "largest_move_of_a_host_atom_Å": 0.18, "the_cell's_moment_μB": 0, "highest_filled_orbital": {"eV": -0.44, "percent_on_the_guest": 0}, "lowest_empty_orbital": {"eV": 2.07, "percent_on_the_guest": 4}}}}, "HSE06": {"moments_and_shares": "Hirshfeld's and Voronoi's, in our DFT code", "nearest_atoms_of_the_replaced_atom_Å": {"Al": [2.39, 2.39], "In": [2.54, 2.54]}, "by_charge": {"+1": {"nearest_atoms_Å": {"Al": [2.53, 2.53], "In": [2.71, 2.71]}, "guest_off_its_site_Å": 0.01, "largest_move_of_a_host_atom_Å": 0.18, "the_cell's_moment_μB": 0, "highest_filled_orbital": {"eV": -0.48, "percent_on_the_guest": 0}, "lowest_empty_orbital": {"eV": 2.46, "percent_on_the_guest": 3}}}}, "DD-RSH-CAM": {"moments_and_shares": "Hirshfeld's and Voronoi's, in our DFT code", "nearest_atoms_of_the_replaced_atom_Å": {"Al": [2.39, 2.39], "In": [2.54, 2.54]}, "by_charge": {"+1": {"no_atom_moved_in_this_functional": true, "nearest_atoms_Å": {"Al": [2.52, 2.53], "In": [2.7, 2.7]}, "guest_off_its_site_Å": 0.02, "largest_move_of_a_host_atom_Å": 0.18, "the_cell's_moment_μB": 0, "highest_filled_orbital": {"eV": -0.47, "percent_on_the_guest": 0}, "lowest_empty_orbital": {"eV": 2.58, "percent_on_the_guest": 2}}}}}, "structure": {"host": {"relaxed_in": "r²SCAN", "relaxed_by": "our DFT code", "cell": {"a": 4.016, "c": 5.694}, "sites": [["In", "1a", 0, 0, 0], ["Al", "1c", 0.5, 0.5, 0.5], ["P", "2g", 0, 0.5, 0.2724]], "starting_structure": "a calculated one, made by putting other elements into a structure from the Materials Project or the Crystallography Open Database and relaxing it with the learned potential PET-OMat"}, "defect_in_r²SCAN": {"supercell_vectors_Å": [[-4.016, -8.033, -5.694], [4.016, -8.033, 5.694], [-8.033, 4.016, 5.694]], "the_16_nearest_atoms_from_the_guest_by_charge_Å": {"+1": [["Al", -2.11, 0.0, 1.38], ["Al", 2.11, 0.0, 1.39], ["In", 0.0, -2.14, -1.65], ["In", 0.0, 2.15, -1.64], ["P", -2.0, 2.02, 2.62], ["P", -2.0, -2.02, 2.62], ["P", 2.0, -2.02, 2.62], ["P", 2.0, 2.02, 2.62], ["P", -0.01, -4.02, 0.03], ["P", -0.01, 4.02, 0.03], ["P", -4.03, 0.0, 0.0], ["P", 4.03, 0.0, 0.01], ["P", 2.04, 2.01, -3.09], ["P", 2.05, -2.0, -3.1], ["P", -2.04, -2.0, -3.1], ["P", -2.04, 2.01, -3.1]]}}}, "notes": {"on all the methods": ["Charges from +1 to −1 were calculated, in a supercell of 48 atoms whose images lie 10.6 Å apart. There, at one mean-value k-point, away from Γ, VASP relaxed 13 defect structures with PBEsol, and then, with r²SCAN, the best at each charge that the defect held. A relaxation stops, often at its first step in the second functional, once it is predicted to gain under 4 meV more in the first or 8 meV in the second (16 after its first step), and that gain is counted. One that runs out of steps may have up to 50 meV left. The size correction (after Kumagai and Oba) uses a static permittivity of 10.9 to 11.0 by axis. Of the structures in PBEsol, 4 began from random distortions, at a charge of +1. Where PBEsol left other forms near the best there, the lowest few were relaxed in r²SCAN too. That stage found no clearly lower state that is counted.", "At a charge of −1 the extra electrons spread widely from each of the search's usual starting structures that settled in PBEsol, whose conduction band lies too low. So three distorted starting structures were relaxed again at a k-point where that band lies 0.38 eV higher. The lowest structure that kept those electrons localised gave no such state back at the usual k-point, with its atoms held. A DX centre isn't ruled out.", "Only the nearest neighbours are listed, so longer bonds may be left out.", "Every value leaves out spin–orbit coupling, which in r²SCAN narrows the host's gap by 0.05 eV (3%).", "The host was relaxed with its symmetry kept. On a coarser k-mesh that both codes took, VASP's gap with the supercell's PAW files differs from our DFT code's in HSE06 by +0.003 eV (+0.1%), and in DD-RSH-CAM by +0.011 eV (+0.5%).", "DD-RSH-CAM's share of exact exchange comes from the electronic permittivity in r²SCAN, and wasn't made self-consistent. Fitted to the screening in the random-phase approximation on r²SCAN's bands, its inverse range is 1.22 Å⁻¹.", "The search can still miss a lower structure. In 91 settled defects of a random sample, twelve further random starting structures at each charge that they held lowered the least energy at some Fermi level by over 0.1 eV in 11, in r²SCAN's first supercell. The median of those falls was 0.4 eV (17% of the gap), and the largest 1.9 eV. Counting unstable charges too, 27 of 424 states fell by over 0.1 eV. This record's values include no such further random structures.", "To scale any error here, 0.1 eV is 4.4% of this crystal's gap in HSE06. The tests and other runs of ours that the methods' notes cite mostly used earlier builds of the programs."], "on r²SCAN": ["Aligned by the mean electrostatic potential, HSE06's valence-band top lies 0.27 eV below r²SCAN's, and its conduction-band bottom 0.08 eV above r²SCAN's, whose gap is 1.92 eV with the supercell's settings. Unless it is said below, a deep level stays put while those edges move, so its depth changes by that edge's shift.", "With r²SCAN, VASP also relaxed the states that are stable or nearly so in a larger supercell, of 96 atoms whose images lie 13.9 Å apart, and corrected them likewise. That changed their energies by 0.00 eV at +1. The results include those changes, while the structures are the first cell's. Any other charge takes the change of the nearest one that was repeated. Counting from the valence-band top, the first cell alone gave (+1/0) shallow, about 0.047 eV from the conduction-band bottom by a hydrogen-like model.", "The level (+1/0) is shallow: no deeper state of its electron was found by a search that began in PBEsol, and a hydrogen-like model with a calculated band mass of 0.42 free-electron masses binds it by roughly 0.047 eV.", "At a charge of +1, it has 2 Al at 2.52 Å and 2 In at 2.70 Å, where P had 2 Al at 2.39 Å and 2 In at 2.54 Å.", "These energies put the crystal 14 meV per atom above its competing phases of other formulas, which is within the functional's error, so it is taken as level with them, which narrows the chemical potentials' range or fixes them.", "With the Fermi level less than 0.81 eV above the valence-band top its energy is below zero, so it would form until it had pushed the Fermi level back.", "The chemical potentials rest on energies at 0 K in r²SCAN, by our DFT code, of the elements, the host and any competing phases, each relaxed within its symmetry and searched for lower magnetic states in small cells. Those phases were picked from lists of known and predicted crystals by earlier calculations and learned potentials' estimates, so one may have been missed. Unmeasured cells that seem to be only the host with a little of the guest weren't counted.", "The formation energy depends only on the difference between the two chemical potentials, and other pairs may give the same."], "on HSE06": ["Our DFT code then relaxed the perfect cell and two of the defect's structures in HSE06, on the same lattice. The perfect cell's atoms hardly moved. The valence-band top and the gap of 2.27 eV are HSE06's by our DFT code for the crystal's own cell, whose atoms were relaxed likewise, but on a k-mesh and with its symmetry kept. That hardly changed the gap.", "At each structure's end our DFT code searched for a lower electronic state, with the net spin free. The atoms were held in that search, so it can miss a state that is lower only once they have moved. For the states that count it found none more than 0.03 eV lower.", "With r²SCAN, VASP also relaxed the states that are stable or nearly so in a larger supercell, of 96 atoms whose images lie 13.9 Å apart, and corrected them likewise. That changed their energies by 0.00 eV at +1. HSE06 wasn't run in that cell, and its energies at those charges are given the same changes. Any other charge takes the change of the nearest one that was repeated.", "As the Fermi level rises through the gap, the defect's charge goes from +1 to 0. (+1/0) is shallow: no deeper state of its electron was found, and a hydrogen-like model with a calculated band mass of 0.42 free-electron masses binds it by roughly 0.047 eV. No negative state was found to be stable in the gap.", "Counting from the valence-band top, the study from r²SCAN's energies, in the same gap, has (+1/0) shallow, about 0.047 eV from the conduction-band bottom by a hydrogen-like model.", "At a charge of +1, it has 2 Al at 2.53 Å and 2 In at 2.71 Å, where P had 2 Al at 2.39 Å and 2 In at 2.54 Å.", "In HSE06 some of the charge is in a band at a charge of 0, so that state is left out.", "The defect's own relaxation in HSE06 gained 0.00 eV at +1.", "These further numbers aren't settled. A state at a charge of 0 isn't counted, since some of the charge is in a band. If it is counted, then by HSE06's own states, at +1 and 0, (+1/0) lies 0.06 eV below the conduction-band bottom. The energy of so spread an electron depends on the cell. At its one k-point, the perfect crystal's lowest empty level lies 0.27 eV above the conduction-band bottom, and the electron gains up to 0.12 eV by exchange with itself.", "A shallow level's depth isn't the hybrid's own, since the model takes the mass and permittivity that the study in r²SCAN used."], "on DD-RSH-CAM": ["Our DFT code then relaxed the perfect cell and two of the defect's structures in DD-RSH-CAM, on the same lattice. The perfect cell's atoms moved by up to 0.01 Å, which gained 0.00 eV, and the defect's structures were given the same moves beforehand. The valence-band top and the gap of 2.38 eV are DD-RSH-CAM's by our DFT code for the crystal's own cell, whose atoms were relaxed likewise, but on a k-mesh and with its symmetry kept. That hardly changed the gap. DD-RSH-CAM's share of exact exchange falls from 100% at short range to 12% at long range, which is the inverse of the crystal's electronic permittivity, and is half way between at 0.4 Å.", "At each structure's end our DFT code searched for a lower electronic state, with the net spin free. The atoms were held in that search, so it can miss a state that is lower only once they have moved. For the states that count it found none more than 0.03 eV lower.", "With r²SCAN, VASP also relaxed the states that are stable or nearly so in a larger supercell, of 96 atoms whose images lie 13.9 Å apart, and corrected them likewise. That changed their energies by 0.00 eV at +1. DD-RSH-CAM wasn't run in that cell, and its energies at those charges are given the same changes. Any other charge takes the change of the nearest one that was repeated.", "As the Fermi level rises through the gap, the defect's charge goes from +1 to 0. (+1/0) is shallow: no deeper state of its electron was found, and a hydrogen-like model with a calculated band mass of 0.42 free-electron masses binds it by roughly 0.047 eV. No negative state was found to be stable in the gap.", "Counting from the valence-band top, the study from r²SCAN's energies, in HSE06's gap of 2.3 eV, has (+1/0) shallow, about 0.047 eV from the conduction-band bottom by a hydrogen-like model.", "At a charge of +1, it has 2 Al at 2.52 Å and 2 In at 2.70 Å, where P had 2 Al at 2.39 Å and 2 In at 2.54 Å.", "In DD-RSH-CAM some of the charge is in a band at a charge of 0, so that state is left out.", "The defect's own relaxation in DD-RSH-CAM gained 0.00 eV at +1.", "These further numbers aren't settled. A state at a charge of 0 isn't counted, since some of the charge is in a band. If it is counted, then by DD-RSH-CAM's own states, at +1 and 0, (+1/0) lies 0.15 eV below the conduction-band bottom. The energy of so spread an electron depends on the cell. At its one k-point, the perfect crystal's lowest empty level lies 0.29 eV above the conduction-band bottom, and the electron gains up to 0.21 eV by exchange with itself.", "A shallow level's depth isn't the hybrid's own, since the model takes the mass and permittivity that the study in r²SCAN used."]}, "run_times": ["HSE06 single point, with a search for lower states, in our DFT code (48 atoms): 66 s on 8 vCPUs (AMD EPYC).", "HSE06 relaxation, with a search for lower states, in our DFT code, 3 runs (48 atoms): 31 to 234 s each on 8 vCPUs (AMD EPYC, Intel Xeon).", "HSE06 band edges of the host in our DFT code (4 atoms): 3 s on 16 vCPUs (AMD EPYC).", "HSE06 relaxation of the host's own cell in our DFT code (4 atoms): 10 s on 8 vCPUs (Intel Xeon).", "HSE06 band edges of the host in our DFT code (4 atoms): 5 s on 8 vCPUs (AMD EPYC).", "DD-RSH-CAM single point, with a search for lower states, in our DFT code (48 atoms): 85 s on 8 vCPUs (AMD EPYC).", "DD-RSH-CAM relaxation, with a search for lower states, in our DFT code, 3 runs (48 atoms): 56 to 398 s each on 8 vCPUs (AMD EPYC, Intel Xeon).", "DD-RSH-CAM band edges of the host in our DFT code (4 atoms): 5 s on 16 vCPUs (AMD EPYC).", "DD-RSH-CAM relaxation of the host's own cell in our DFT code (4 atoms): 28 s on 8 vCPUs (Intel Xeon).", "DD-RSH-CAM band edges of the host in our DFT code (4 atoms): 12 s on 8 vCPUs (Intel Xeon).", "HSE06 single point of a reference in our DFT code, 2 runs (3 to 4 atoms): 9 to 17 s each on 8 vCPUs (AMD EPYC).", "r²SCAN single point, with a search for lower states, in our DFT code, 2 runs (48 atoms): 27 to 121 s each on 8 vCPUs (AMD EPYC, Intel Xeon).", "r²SCAN single point of a reference in our DFT code, 2 runs (3 to 4 atoms): 3 to 4 s each on 8 vCPUs (AMD EPYC)."]}